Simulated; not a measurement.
{"what": "The least recoil energy that knocks OH off a surface, as in sputtering and in the ion step of plasma atomic layer etching", "surface": "α-cristobalite SiO₂(101) with 4.9 F per nm², then modified (added HF: 1 in the cell, or 0.6 per nm²)", "kick": "It's given to the group OH, led by its O, along the outward normal. All its atoms get the same velocity, whereas a real collision usually hits one. Of a recoil of the O alone, only 94% would be the motion of the group as a whole, so its threshold could be quite different.", "series": "Other records change the material, its ending, the modifier, its coverage, the kicked atoms or the angle.", "method": "Born–Oppenheimer molecular dynamics in plane-wave PAW DFT, with r²SCAN in VASP, a cutoff of 400 eV and no dipole correction. It has Γ alone, Gaussian smearing of 0.08 eV, whose free energy it follows, and the PAW files F, H, O and Si.", "search": "The kicked atoms are given one common velocity, and the rest start still, at 0 K. Velocity Verlet moves them on VASP's forces, with no thermostat and a time step that keeps each move under about 0.1 Å. As bonds stretch, the electrons are solved again from spin-polarised starts, and a lower state is taken. A trial near the threshold then goes back to about where that state became the lower. The energy that it still gains is added to the outward motion of the kicked atoms and their ligands. A trial ends once the leading atom has turned back, or has come clear, with whatever it carries, by 2.5 Å more than the covalent radii's sum and at least 4 Å, or by 0.8 Å less once it's over the whole slab and pulled by under 0.2 eV/Å. One that does neither in 1.6 ps or 700 steps, or that nears the slab's next image, counts as not leaving. One that is clear counts as leaving if it has energy to spare. That is its kinetic energy along the normal, less the binding that remains and the numerical drift of the total energy, of which a hot molecule, or one with atoms that weren't kicked, is charged only its rise's share. The binding comes from the slab and the fragment calculated apart, each neutral and as it stands. Kicks are tried until one that takes it off and one that doesn't lie within 6%. That assumes that a stronger kick never does less, which can fail where the atom runs into others or can take them with it. Where that seemed likely, a weaker kick was tried too.", "limits": "This is one site and one direction, and counts only the first flight. What leaves is taken to be neutral, and the electrons stay in their lowest state that was found. Their total spin is free to change, which a real flight may be too quick for, and would then cost more. There are no vibrations, which would spread the threshold, and no spin–orbit coupling, which would lower it for a heavy open-shell atom. It isn't the ion energy at which sputtering begins, since an ion passes on only part of its energy, and that has to be turned outwards.", "check_against_measurements": "Three thresholds in r²SCAN were checked against electron-beam damage. A threshold's largest part is the energy to free an atom, which was checked by 24 elements' cohesive energies, without zero-point or spin–orbit terms. In r²SCAN those are a mean of 0.36 eV (6%) off, and the differences between elements 0.51 eV (25%), of which 94% have the right sign. The three thresholds meet the marks that were set beforehand, and those differences miss theirs, of 20%. Neither check has a surface of this sort, so it's unchecked.", "slab": "F₉H₉O₅₆Si₃₂, over 163 Å². The slab was cut from the bulk crystal, with two sheets of tetrahedra. Its lowest layers are held at the bulk's places, and their cut bonds are capped with H. Its top was annealed with the learned potential PET-MAD-S 1.6, and r²SCAN+rVV10 then chose among several forms. The modified layer is the lowest, in r²SCAN+rVV10 in our DFT code, of those that learned potentials proposed after 3,459 trial structures. A plasma leaves a layer that is less ordered, and often thicker. Its lattice is r²SCAN+rVV10's, from our DFT code. Its free atoms were relaxed in r²SCAN in VASP, to a largest force of 0.03 eV/Å.", "threshold_in_r²SCAN": {"eV": 8.0, "between_eV": [7.791, 8.219], "found": "as the middle of those two kicks, to within 2.7%", "the_O_leaves_just_above_it_as": "OH", "ratio_to_the_frozen_removal_energy": 1.34}, "the_kicked_atoms": {"about": "In r²SCAN, before the kick. Bonds are judged by distance, up to 1.25 times the covalent radii's sum, but none is counted between a compound's cations, and only one for an H on a non-metal. Bader's charges scatter by about 0.1 e between like atoms.", "kicked_mass_Da": 17.0, "depth_of_the_O_under_the_highest_atom_Å": 0.61, "bonds_to_the_rest_Å": {"O–Si": [1.61]}, "bonds_within_the_group_Å": {"O–H": [0.96]}, "Bader_charges_e": {"the_kicked_O": -1.44, "the_whole_group": -0.77, "mean_of_the_atoms_that_hold_it": {"Si": 3.24}}, "the_slab's_gap_on_these_k_points_eV": 7.02}, "frozen_removal_energy": {"about": "The energy to take the kicked atoms far away with every atom frozen, theirs and the slab's, as single points on the r²SCAN structure. The slab and the free atoms are each neutral, and each the lowest that a few starting spins led to. The other methods start from r²SCAN's electronic states, and only rVV10 has long-range dispersion. Nothing relaxes, so it's more than a desorption energy.", "eV": {"r²SCAN": 5.98, "r²SCAN+rVV10": 6.05, "PBEsol": 6.27, "RPBE": 5.6, "HSE06": 5.93}, "the_methods": "agree that it costs energy", "spread_eV": 0.67, "spread_%_of_r²SCAN's": 11.3, "moments_in_r²SCAN_μB": {"free OH": 1, "the slab that is left": 1.0}}, "trials_in_r²SCAN": [{"kick_eV": 7.791, "outcome": "the O turned back", "after_fs": 96, "steps_calculated": 72, "highest_rise_of_the_group's_centre_Å": 2.39, "gained_by_changes_of_spin_state_eV": 0.02, "drift_of_the_total_energy_%_of_the_kick": 1.3}, {"kick_eV": 8.219, "outcome": "OH leaves", "after_fs": 123, "steps_calculated": 89, "highest_rise_of_the_group's_centre_Å": 4.02, "kinetic_energy_along_the_normal_eV": 0.31, "binding_that_remains_eV": 0.02, "spare_eV": 0.24, "gained_by_changes_of_spin_state_eV": 0.04, "drift_of_the_total_energy_%_of_the_kick": 1.3}, {"kick_eV": 8.671, "outcome": "OH leaves", "after_fs": 55, "steps_calculated": 46, "highest_rise_of_the_group's_centre_Å": 3.01, "kinetic_energy_along_the_normal_eV": 1.03, "binding_that_remains_eV": 0.1, "spare_eV": 0.88, "gained_by_changes_of_spin_state_eV": 0.03, "drift_of_the_total_energy_%_of_the_kick": 0.9}], "the_slowest_flight_that_left": {"about": "In r²SCAN, after the kick of 8.219 eV. The rise, the kinetic energy and the pull are along the normal, for the centre of mass of the kicked atoms with any ligands that hung on them, less any that have broken away. Their moment is that within the PAW spheres, which hold only part of it.", "columns": ["fs", "rise_Å", "kinetic_energy_eV", "the_cell's_potential_energy_eV", "pull_back_eV_per_Å", "moment_μB"], "rows": [[5.74, 0.54, 6.76, 1.37, 4.41, 0.0], [12.31, 1.05, 4.38, 3.15, 4.44, 0.0], [20.28, 1.54, 2.43, 4.73, 3.53, 0.0], [31.49, 2.03, 1.15, 5.88, 1.88, 0.53], [47.81, 2.51, 0.55, 6.36, 0.61, 0.68], [70.31, 3.01, 0.37, 6.9, 0.22, 0.73], [95.81, 3.51, 0.31, 6.75, 0.05, 0.77], [122.81, 4.02, 0.31, 6.54, -0.01, 0.78]], "hardest_pull_eV_per_Å": 4.69, "at_a_rise_of_Å": 0.71, "as_OH_comes_clear": {"angle_from_the_normal_deg": 53, "kinetic_energy_of_its_sideways_motion_eV": 0.54, "kinetic_energy_of_its_rotation_and_vibration_eV": 0.06, "kinetic_energy_of_the_slab_eV": 0.87, "largest_move_of_an_atom_of_the_slab_Å": 0.34}}, "tests_of_the_method": {"The frozen removal energy in r²SCAN on a shifted 2×2 mesh": {"eV": 5.98, "difference_eV": 0.0, "difference_%": 0.0}}, "structure": {"about": "In Å, with atoms counted from 0.", "cell": [[12.857, 0.0, 0.0], [-2.052, 12.692, 0.0], [0.0, 0.0, 23.0]], "symbols": ["O", "O", "O", "O", "Si", "Si", "Si", "Si", "O", "O", "O", "O", "Si", "Si", "Si", "Si", "O", "O", "O", "O", "O", "O", "O", "O", "Si", "Si", "Si", "Si", "O", "O", "O", "O", "H", "H", "H", "H", "H", "H", "H", "H", "Si", "Si", "Si", "Si", "O", "O", "O", "O", "O", "O", "O", "O", "O", "O", "O", "O", "O", "O", "O", "O", "Si", "Si", "Si", "Si", "O", "O", "O", "O", "Si", "Si", "Si", "Si", "O", "O", "O", "O", "O", "O", "O", "O", "Si", "Si", "Si", "Si", "O", "O", "O", "O", "Si", "Si", "Si", "Si", "O", "O", "O", "O", "F", "F", "F", "F", "F", "F", "F", "F", "F", "H"], "positions": [[7.535, 10.621, 3.332], [5.86, 1.102, 3.332], [11.262, 7.448, 3.332], [2.133, 4.275, 3.332], [8.264, 12.061, 3.355], [6.589, 2.542, 3.355], [-0.866, 8.888, 3.355], [2.862, 5.715, 3.355], [9.266, 0.518, 3.774], [5.539, 3.691, 3.774], [10.942, 10.037, 3.774], [1.812, 6.864, 3.774], [3.929, 9.813, 3.843], [2.254, 0.294, 3.843], [7.656, 6.64, 3.843], [11.383, 3.467, 3.843], [5.402, 9.162, 3.898], [1.675, 12.335, 3.898], [9.129, 5.989, 3.898], [0.0, 2.816, 3.898], [4.058, 11.358, 4.29], [2.383, 1.84, 4.29], [7.785, 8.186, 4.29], [11.512, 5.013, 4.29], [6.907, 9.536, 4.345], [5.232, 0.017, 4.345], [10.634, 6.363, 4.345], [1.505, 3.19, 4.345], [9.48, 12.096, 4.414], [7.806, 2.577, 4.414], [0.351, 8.923, 4.414], [4.078, 5.75, 4.414], [8.755, 12.333, 2.0], [7.08, 2.814, 2.0], [-0.375, 9.16, 2.0], [3.353, 5.987, 2.0], [3.405, 9.703, 2.474], [1.73, 0.184, 2.474], [7.132, 6.53, 2.474], [10.859, 3.357, 2.474], [9.104, 1.72, 4.847], [5.376, 4.893, 4.847], [10.776, 11.235, 4.855], [1.652, 8.066, 4.849], [2.953, 9.022, 4.863], [-0.776, 12.191, 4.863], [6.682, 5.845, 4.865], [10.407, 2.676, 4.865], [6.938, 10.148, 5.842], [5.234, 0.629, 5.845], [10.671, 6.96, 5.845], [1.506, 3.809, 5.843], [8.907, 1.146, 6.342], [5.173, 4.323, 6.343], [10.575, 10.652, 6.346], [1.489, 7.483, 6.347], [5.676, 8.503, 7.424], [1.799, 11.683, 7.344], [9.344, 5.28, 7.386], [0.136, 2.183, 7.36], [6.38, 9.955, 7.342], [4.646, 0.397, 7.329], [10.093, 6.704, 7.322], [0.929, 3.59, 7.334], [5.268, 11.091, 7.66], [3.638, 1.588, 7.732], [8.623, 8.659, 10.41], [-0.079, 4.787, 7.735], [9.471, 1.284, 7.853], [5.754, 4.479, 7.845], [-1.724, 10.832, 7.855], [2.052, 7.68, 7.854], [10.938, 0.624, 7.963], [7.216, 3.805, 7.943], [-0.266, 10.151, 7.985], [3.529, 7.047, 8.008], [2.165, 9.241, 8.24], [-1.546, 12.406, 8.205], [5.914, 6.029, 8.266], [9.61, 2.832, 8.293], [5.058, 7.381, 8.388], [1.246, 10.554, 8.349], [8.723, 4.166, 8.37], [12.451, 1.028, 8.341], [7.544, 10.132, 8.424], [5.841, 0.404, 8.417], [11.27, 6.809, 8.409], [2.135, 3.604, 8.407], [5.11, 12.252, 8.773], [3.454, 2.776, 8.81], [8.682, 10.02, 9.556], [-0.262, 5.979, 8.811], [8.449, 0.52, 8.829], [4.742, 3.736, 8.85], [10.141, 10.126, 8.895], [1.031, 6.931, 8.851], [5.146, 7.905, 9.882], [1.332, 11.11, 9.825], [8.744, 4.73, 9.846], [12.522, 1.568, 9.823], [4.943, 11.603, 10.2], [3.265, 2.179, 10.254], [8.479, 11.278, 10.504], [-0.462, 5.376, 10.252], [9.018, 7.828, 7.606], [7.903, 8.494, 11.024]], "held_atoms": [0, 1, 2, 3, 4, 5, 6, 7, 8, 9, 10, 11, 12, 13, 14, 15, 16, 17, 18, 19, 20, 21, 22, 23, 24, 25, 26, 27, 28, 29, 30, 31, 32, 33, 34, 35, 36, 37, 38, 39], "kicked_atoms": [66, 105], "direction_of_the_kick": [0, 0, 1], "moves_of_over_0.2_Å_by_the_end_of_the_trial_at_8.219_eV": {"O 64": [0.27, -0.02, 0.07], "O 66": [0.34, 2.79, 4.11], "O 84": [0.07, -0.3, 0.06], "O 85": [0.01, -0.33, -0.09], "H 105": [1.0, 2.58, 2.59]}}, "run_times": ["r²SCAN relaxation in VASP (106 atoms): 498 s on 32 vCPUs (AMD EPYC).", "single point in VASP (r²SCAN), 6 runs (104 to 106 atoms): 65 to 329 s each on 32 vCPUs (AMD EPYC, Intel Xeon).", "single points of a free atom or molecule in VASP, in several spin states (r²SCAN), 3 runs (2 atoms): 26 to 101 s each on 16 vCPUs (AMD EPYC, Intel Xeon).", "a leg of a r²SCAN trajectory in VASP, 4 runs (106 atoms): 1,393 to 4,584 s each on 32 vCPUs (AMD EPYC, Intel Xeon).", "single points in VASP (r²SCAN, r²SCAN+rVV10, PBEsol, RPBE), 2 runs (104 to 106 atoms): 133 to 271 s each on 32 vCPUs (AMD EPYC, Intel Xeon).", "single points of a free atom or molecule in VASP, in several spin states (r²SCAN, r²SCAN+rVV10, PBEsol, RPBE) (2 atoms): 72 s on 16 vCPUs (Intel Xeon).", "r²SCAN single point in VASP, with Bader's charges by critic2 (106 atoms): 120 s on 32 vCPUs (AMD EPYC).", "single points in VASP (r²SCAN, HSE06), 2 runs (104 to 106 atoms): 415 to 651 s each on 32 vCPUs (AMD EPYC, Intel Xeon).", "single points of a free atom or molecule in VASP, in several spin states (r²SCAN, HSE06) (2 atoms): 61 s on 16 vCPUs (Intel Xeon)."]}